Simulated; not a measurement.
{"material": "Pm-3m ZrIr₃(100) on I4/mmm ZrAl₃(001)", "family": "joints between two conductors", "design": {"substrate": "ZrAl3", "film": "ZrIr3", "fit": 1}, "method": "One abrupt interface between two stoichiometric slabs in vacuum, at 0 K, with the film strained to the substrate. Indices are on the axes of each space group's standard setting. Each crystal was relaxed beforehand in r²SCAN+rVV10 in VASP. The learned potential PET-MAD ranked its faces and endings, and with D3 chose the arrangement, and but for magnetic metals and some other magnets set the film's thinning and inner displacements and each slab's far face, which DFT holds as they are. r²SCAN+rVV10 in our DFT code (PAW, 480 eV, dipole correction) relaxed up to 6 Å on each side of the interface, and the same atoms of each slab alone, for up to three pairs of endings. The values are those of the pair with the highest work of separation less the cost of its two cuts, which is the potential's less what the bare slabs gain in DFT.", "check_against_measurements": {"summary": "The works were compared with published values for 30 pairs. The 6 pairs of solid elements, whose values rest on estimated surface energies, were 0.27 J/m² off (root mean square), but the 24 of a metal on a carbide, nitride or boride, mostly measured as liquid drops and then raised by 28% (the median by which the solid metals' calculated surface energies exceed their liquids' measured surface tensions), were 1.3 J/m² too high on average, and their differences hardly beat predicting none (1.15 against 1.26 J/m²). The work functions of 41 faces, nearly all of elements, were 0.31 eV off, and 0.11 eV too low on average. Works between other compounds, and the distance, are unchecked. About a fifth of the library was added after this comparison: most of its magnets, ordered alloys and semimetals, every crystal of over 24 atoms, and those with Pr, Nd or a noble gas.", "properties": {"work of separation": {"bar": "missed, with an error in a change of 1.18 J/m², against a bar of 0.45 and 1.44 for predicting no change", "least_change_taken_as_resolved": "1.45 J/m²"}, "contact potential": {"bar": "missed, with an error in a change of 0.41 eV, against a bar of 0.30 and 0.82 for predicting no change", "least_change_taken_as_resolved": "0.45 eV"}}}, "warnings": ["Nothing tests how far the two crystals would react in time, or whether this interface could be grown. Other faces, endings or oxygen contents can give very different values."], "substrate": {"formula": "ZrAl3", "space_group": "I4/mmm", "lattice_lengths_A": [3.994, 3.994, 17.179], "face": "(001)", "cells_in_the_ending": 1, "outer_planes_before_relaxing": "Al₂, ZrAl at 2.2 Å", "on_the_relaxed_bare_face": "each element's outermost atom lies at a depth of 0.0 Å for Al and 2.1 Å for Zr", "bare_work_function_eV": 4.26}, "film": {"formula": "ZrIr3", "space_group": "Pm-3m", "lattice_lengths_A": [3.943, 3.943, 3.943], "face": "(100)", "cells_in_the_ending": 1, "outer_planes_before_relaxing": "Ir₂, ZrIr at 2.0 Å", "on_the_relaxed_bare_face": "each element's outermost atom lies at a depth of 0.0 Å for Ir and 1.9 Å for Zr", "note": "The lattice lengths are the unstrained crystal's, and the bare levels the strained film's.", "bare_work_function_eV": 5.15}, "fit": "1 cell of ZrIr₃(100) on 1 of ZrAl₃(001), with [001] along [010], in 16.0 Å² and 28 atoms; the film is strained by +1.3% and +1.3% in the plane and −0.9% along its normal", "values": {"work_of_separation_J_per_m2": 7.1, "shortest_distance_across_A": 2.48, "contact_potential_eV": 0.89}, "standard_errors": {}, "definitions": {"work_of_separation_J_per_m2": "The energy to part the interface into two relaxed slabs, with the film still strained.", "shortest_distance_across_A": "The shortest distance between an atom of the substrate and one of the film.", "contact_potential_eV": "The film's work function less the substrate's, on the bare faces that join."}, "search": ["the learned potential PET-MAD, with D3's dispersion, relaxed 32 placings of 4 pairs of endings, and has a work of separation of 7.30 J/m² for this one", "ZrAl₃ ends, before relaxing and in one cell of its face, in Al₂, ZrAl at 2.2 Å", "ZrIr₃ ends, before relaxing and in one cell of its face, in Ir₂, ZrIr at 2.0 Å"], "other_endings": ["in the same DFT with ZrAl₃ ending in ZrAl, Al₂ at 2.2 Å, which ranks 0.71 J/m² behind: contact potential +0.92 eV and work of separation 6.42 J/m², with a bare work function of 4.23 eV for ZrAl₃ and Ir–Al nearest across (its joined cell's furthest atom, of Al, moved 0.13 Å)"], "bonding": "shortest distance across 2.48 Å (Ir–Al, the film's atom first); contacts within 1.17 times their covalent radii and 0.7 Å of both atoms' shortest: Ir–Al 50.2 per nm² at 2.48–2.57 Å", "structure": {"cell_A": [[3.994, 0.0, 0.0], [0.0, 3.994, 0.0], [0.0, 0.0, 40.32]], "symbols": "Al Zr Al Al Zr Al Al Al Al Zr Al Al Zr Al Al Al Zr Ir Ir Ir Zr Ir Ir Ir Zr Ir Ir Ir", "substrate_atoms": 16, "positions_from_the_learned_potential_A": [[1.99, 2.0, 7.04], [3.99, 3.99, 7.21], [2.0, 0.0, 9.17], [0.0, 2.0, 9.17], [0.0, 3.99, 11.18], [2.0, 2.0, 11.35], [2.0, 3.99, 13.44], [3.99, 2.0, 13.44], [0.0, 0.0, 15.58], [2.0, 2.0, 15.7], [0.0, 1.99, 17.72], [2.0, 3.99, 17.72], [2.0, 1.99, 19.75], [0.0, 3.99, 19.81], [0.0, 2.0, 21.95], [2.0, 3.99, 21.98], [2.0, 0.0, 33.28], [0.01, 1.99, 33.23], [0.0, 0.0, 31.37], [2.0, 2.0, 31.37], [2.0, 0.0, 29.36], [0.0, 2.0, 29.41], [0.0, 0.0, 27.44], [2.0, 2.0, 27.44], [2.0, 3.99, 25.51], [0.0, 2.0, 25.46], [0.0, 3.99, 23.57], [2.0, 2.0, 23.45]], "relaxed_positions_A": [[1.99, 2.0, 7.04], [3.99, 3.99, 7.21], [2.0, 0.0, 9.17], [0.0, 2.0, 9.17], [0.0, 3.99, 11.18], [2.0, 2.0, 11.35], [2.0, 3.99, 13.44], [3.99, 2.0, 13.44], [0.0, 0.0, 15.58], [2.0, 2.0, 15.7], [0.0, 2.0, 17.74], [2.0, 3.99, 17.75], [2.0, 2.0, 19.8], [0.0, 3.99, 19.89], [0.0, 2.0, 21.98], [2.0, 3.99, 22.0], [2.0, 0.0, 33.29], [0.01, 1.99, 33.25], [0.0, -0.0, 31.38], [2.0, 1.99, 31.38], [2.0, 0.0, 29.38], [0.0, 2.0, 29.42], [0.0, -0.0, 27.47], [2.0, 2.0, 27.46], [2.0, 3.99, 25.53], [0.0, 2.0, 25.49], [0.0, 3.99, 23.6], [2.0, 2.0, 23.47]], "largest_force_eV_per_A": 0.007}, "run_times": ["structure search with the learned potential PET-MAD and D3 (28 atoms): 67 s on 16 vCPUs (AMD EPYC).", "r²SCAN+rVV10 relaxation of a slab in our DFT code, 5 runs (12 to 28 atoms): 22 to 95 s each on 16 vCPUs (AMD EPYC, Intel Xeon).", "r²SCAN+rVV10 single point of a slab in our DFT code, 5 runs (12 to 28 atoms): 14 to 87 s each on 16 vCPUs (AMD EPYC, Intel Xeon)."]}